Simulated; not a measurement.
{"formula": "Cu3PS4", "space_group": "Pmn2_1", "property": "Seebeck coefficient against doping and temperature", "of": {"carriers": "holes"}, "method": {"name": "Boltzmann equation at a constant relaxation time, on r²SCAN's bands with spin–orbit coupling", "program": "The DFT code and BoltzTraP2 26.3.1", "known_error": "In our only tests with gaps over 1 eV in r²SCAN, on three oxides and TiCoSb, whose gaps reach 2.2 eV, it fell short of all 14 measured coefficients, typically by a third."}, "notes": ["BoltzTraP2 interpolated the bands from 275 k-points that symmetry leaves distinct, and misses further points near the edges by about 1 meV.", "Each mass is that of one parabolic band with as many holes and the same conductivity or Seebeck coefficient.", "The values without an axis are for grains of all orientations side by side.", "While one sign of carrier conducts, the coefficient depends on how the relaxation time changes with energy, and not on its length. The second set of values has scattering in proportion to the density of states, which in doped crystals missed measurements by more, nearly always falling short, and sometimes had the wrong sign.", "Doping only moves the Fermi level in the static crystal's bands, which is crude at 10²¹ per cm³. Phonon drag and polarons are left out, and whether the crystal can be so doped or so heated isn't calculated.", "The remaining notes are on the crystal's structure and ground state.", "r²SCAN puts Cu's and Ag's filled d levels too high, so such a compound's gap is typically 0.6 to 1.1 eV too narrow, and can close."], "caution": "Some of these results are doubtful; see the notes after them.", "values": {"net_doping_per_cm3": [1e+18, 1e+19, 1e+20, 1e+21], "seebeck_coefficient_microvolt_per_K": {"300 K": [566, 371, 194, 76], "600 K": [689, 492, 299, 137], "900 K": [741, 556, 360, 180]}, "seebeck_coefficient_with_scattering_by_density_of_states_microvolt_per_K": {"300 K": [472, 278, 113, 32], "600 K": [595, 398, 210, 70], "900 K": [655, 468, 274, 106]}, "seebeck_coefficient_by_axis_microvolt_per_K": {"a": {"300 K": [553, 358, 183, 78], "600 K": [681, 483, 292, 130], "900 K": [719, 544, 348, 166]}, "b": {"300 K": [564, 368, 188, 54], "600 K": [673, 475, 282, 126], "900 K": [742, 548, 352, 180]}, "c": {"300 K": [591, 395, 215, 87], "600 K": [713, 516, 322, 151], "900 K": [765, 576, 379, 193]}}, "conductivity_over_relaxation_time_1e18_per_ohm_m_s": {"300 K": [0.025, 0.25, 2.3, 18], "600 K": [0.02, 0.2, 1.9, 17], "900 K": [0.017, 0.17, 1.6, 15]}, "conductivity_over_relaxation_time_by_axis_1e18_per_ohm_m_s": {"a": {"300 K": [0.034, 0.34, 3.0, 22], "600 K": [0.025, 0.25, 2.4, 20], "900 K": [0.02, 0.2, 1.9, 17]}, "b": {"300 K": [0.021, 0.21, 2.0, 12], "600 K": [0.016, 0.15, 1.5, 11], "900 K": [0.012, 0.12, 1.2, 10]}, "c": {"300 K": [0.02, 0.2, 2.0, 19], "600 K": [0.019, 0.19, 1.9, 19], "900 K": [0.018, 0.18, 1.8, 17]}}, "undoped_seebeck_coefficient_microvolt_per_K": {"900 K": -183}, "undoped_seebeck_coefficient_with_scattering_by_density_of_states_microvolt_per_K": {"900 K": -104}, "undoped_seebeck_coefficient_by_axis_microvolt_per_K": {"a": {"900 K": -443}, "b": {"900 K": 493}, "c": {"900 K": 35}}, "undoped_conductivity_over_relaxation_time_1e18_per_ohm_m_s": {"900 K": 0.0028}, "undoped_conductivity_over_relaxation_time_by_axis_1e18_per_ohm_m_s": {"a": {"900 K": 0.0049}, "b": {"900 K": 0.0011}, "c": {"900 K": 0.0024}}, "undoped_carriers_of_each_sign_per_cm3": {"900 K": 6.8e+16}, "fermi_level_below_the_valence_band_top_eV": {"300 K": [-0.1, -0.04, 0.03, 0.16], "600 K": [-0.27, -0.15, -0.03, 0.13], "900 K": [-0.48, -0.3, -0.12, 0.09]}, "conductivity_mass_in_electron_masses": {"300 K": [1.1, 1.1, 1.2, 1.6], "600 K": [1.4, 1.4, 1.5, 1.7], "900 K": [1.7, 1.7, 1.7, 1.9]}, "seebeck_mass_in_electron_masses": {"300 K": [1.8, 1.8, 2.0, 2.6], "600 K": [2.3, 2.3, 2.4, 2.7], "900 K": [2.5, 2.5, 2.5, 2.7]}, "highest_power_factor_over_relaxation_time_1e10_W_per_m_K2_s": {"300 K": 11, "600 K": 31, "900 K": 48}, "doping_at_that_power_factor_per_cm3": {"300 K": 5e+20, "600 K": 1e+21, "900 K": 1e+21}, "seebeck_coefficient_at_that_power_factor_microvolt_per_K": {"300 K": 105, "600 K": 137, "900 K": 180}, "gap_of_these_bands_eV": 1.39}, "structure": {"cell": {"a": 7.219, "b": 6.291, "c": 6.039}, "sites": [["Cu", "2a", 0, 0.1514, 0], ["Cu", "4b", 0.247, 0.3248, 0.4923], ["P", "2a", 0, 0.8256, 0.5026], ["S", "2a", 0, 0.1355, 0.6231], ["S", "2a", 0, 0.8213, 0.1581], ["S", "4b", 0.2372, 0.668, 0.6182]], "relaxed_in": "r²SCAN", "starting_structure": "a measured one from the Crystallography Open Database"}, "ground_state": {"method": "r²SCAN", "program": "dft", "energy_above_hull_meV_per_atom": 0, "magnetic_order": "none"}, "notes_on_the_results": {"notes": ["The undoped crystal's own electrons and holes change the coefficient by 10 μV/K or more up to 10¹⁸ per cm³ at 900 K, and the second set's often at heavier doping and lower temperature too. Those values hang on the gap, and on giving electrons and holes the same relaxation time. r²SCAN usually makes a gap too narrow. HSE06 gives these bands a gap of 2.24 eV.", "The bands have a gap of 1.39 eV, against a gap of 1.39 eV without spin–orbit coupling.", "Within 0.3 eV of their top, the valence bands have maxima at the zone-boundary point k = (0, 0.5, 0) (one valley), at Γ (one valley, 0.01 eV lower), at Γ (one valley, 0.07 eV lower), at Γ (one valley, 0.14 eV lower) and further off at other points. Here k is in the reciprocal axes of the conventional cell. Valleys with a barrier of under 15 meV between them count as one.", "The undoped values hang on the gap, and the coefficient above all on the assumption that electrons and holes have the same relaxation time. At 900 K they hold only for a perfect crystal, since a real one's defects can outnumber so few carriers. At 300 and 600 K the gap is too wide for the sums to give them.", "The highest power factor is sought among the dopings of 10¹⁷ to 10²¹ per cm³ that give the coefficient the carriers' own sign, and leave the Fermi level within 0.5 eV of the gap. At 600 and 900 K it is still rising at one of those limits."]}, "run_times": {"this_property": ["r²SCAN+SOC single point with band energies, 3 runs (16 atoms, 36 k-points): from 1.7 min (bands at 36 k-points) to 4.9 min (bands at 155 k-points) on 16 vCPUs, summing to 10 min.", "BoltzTraP2, band interpolation and Boltzmann transport (16 atoms, 30 bands, 275 irreducible k-points): 9 s on 4 vCPUs (AMD EPYC).", "BoltzTraP2, band interpolation and search for valleys (16 atoms, 30 bands, 275 irreducible k-points): 4 s on 4 vCPUs (AMD EPYC).", "Together these used 2.7 vCPU-hours."]}}